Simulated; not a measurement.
{"formula": "SrPdGeO5", "space_group": "C2/c", "property": "dielectric response", "method": {"name": "r²SCAN perturbation theory, at 0 K", "program": "dft", "known_error": "In our tests against measurements, in r²SCAN, electronic permittivities were typically 5% off (81 crystals)."}, "caution": "Some of these results are doubtful; see the notes after them.", "values": {"static_permittivity": null, "electronic_permittivity": null, "ionic_permittivity": null, "refractive_index": null, "principal_refractive_indices": null, "birefringence": null, "reflectance_below_the_gap": null, "electronic_polarisability_Å3_per_formula_unit": null, "static_permittivity_tensor": null, "electronic_permittivity_tensor": null, "born_charges_e": null, "infrared_active_frequencies_cm-1": null, "permittivity_that_each_adds": null, "other_optical_frequencies_cm-1": null, "highest_polar_longitudinal_frequency_cm-1": null}, "structure": {"cell": {"a": 6.778, "b": 9.181, "c": 7.251, "beta": 115.08}, "sites": [["Sr", "4e", 0, 0.3393, 0.25], ["Pd", "4a", 0, 0, 0], ["Ge", "4e", 0, 0.6945, 0.25], ["O", "4e", 0, 0.0812, 0.25], ["O", "8f", 0.1043, 0.2027, 0.6073], ["O", "8f", 0.1908, 0.4269, 0.9285]], "relaxed_in": "r²SCAN", "starting_structure": "a calculated one from the Alexandria database"}, "ground_state": {"method": "r²SCAN", "program": "dft", "energy_above_hull_meV_per_atom": 32, "magnetic_order": "none"}, "notes_on_the_results": {"notes": ["The numbers that follow are only as calculated, and are too unsure to count as results. In r²SCAN the least direct gap is only 0.27 eV, under our limit of 0.3 eV, below which the response to a field may not be converged.", "Electronic permittivity ε∞, with the ions held: 7.58 along b, and from 7.29 to 7.54 in the plane of a and c, with a mean of 7.47. Well below the gap and above the vibrations, the mean gives a refractive index of 2.733, and the birefringence is 0.052. The least direct gap is only 0.27 eV in r²SCAN, whose gaps are usually too narrow, so the electronic permittivity and the figures that grow with it may be too large. In our tests r²SCAN's ε∞ was 7% above measurement in GaAs, but 29% in Cu₂O, whose band edge has d states.", "Born charges in e, as means over directions: Sr +2.56 (principal values +2.06, +2.67 and +2.94), Pd +3.05 (principal values +2.08, +3.25 and +3.83), Ge +4.12 (principal values +3.12, +4.36 and +4.88), O1 −1.77 (principal values −3.52, −0.90 and −0.89), O2 −1.94 (principal values −3.26, −1.32 and −1.22), O3 −2.04 (principal values −3.73, −1.37 and −1.02).", "The static permittivity is too unsure to count as a result. A vibration at Γ is imaginary, at 44i cm⁻¹, so in r²SCAN the crystal would distort, unless zero-point motion or heat holds it. The ions' response holds only at a minimum. Moving the atoms along the vibration at 44i cm⁻¹ would lower the space group to P-1. As calculated, the static permittivity would be 12.4 along b, and from 12.6 to 17.3 in the plane of a and c, with a mean of 14.1.", "Optical vibrations at Γ, without the longitudinal shift, run from 44i to 768 cm⁻¹, and number 45. The lowest optical vibration's kinetic energy is 56% O, 28% Sr and 16% Ge, and the highest one's 85% O and 15% Ge. With the field that a long polar wave brings, the highest frequency in any direction is 774 cm⁻¹, and that vibration's kinetic energy is 92% O.", "By site, the lowest vibration's kinetic energy is 42% O1, 28% Sr and 16% Ge.", "The remaining notes are on the crystal's structure and ground state.", "In r²SCAN, a gap as narrow as this crystal's is often half the real one, or less."]}, "run_times": {"this_property": ["r²SCAN DFPT Γ-point phonons, permittivity and Born charges with their ground state (16 atoms, 192 k-points, further k-points of its own for the field's response): 5.1 min on 16 vCPUs (Intel Xeon)."]}}